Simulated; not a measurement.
{"what": "The passage of one Mo atom through monolayer 1H-WS₂ with a vacancy of one W and three of its S neighbours (cut from the upper face).", "series": ["Metals through monolayer 1H-WS₂ with a vacancy of one W and three of its S neighbours (cut from the upper face) (the metal changes)", "Mo through openings in monolayer 1H-WS₂ (the opening changes)"], "method": "Plane-wave PAW DFT in our DFT code, with a smooth cutoff about 450 eV, Gaussian smearing of 0.01 eV, a dipole correction and a search for lower electronic states at each minimum and top. Structures, and every value that names no other method, are from r²SCAN+rVV10 on Γ alone, at its own lattice constant. The values of HSE06+rVV10, rev-vdW-DF2, RPBE are single points at those structures, and not their own minima or saddles. HSE06's rVV10 has our DFT code's own fitted damping. RPBE has no dispersion. Each value under energies includes the change that r²SCAN+rVV10 gave on a Γ-centred 3×3 k-mesh. The periodic cell is neutral, with one guest, and the sheet free-standing, with no substrate, metal film or field. Energies are static, with no zero-point or thermal terms, and with collinear spin and no spin–orbit coupling.", "search": "The learned potential PET-MAD-S 1.6 proposed the structures: it dropped the atom on up to ten spots of each face (or of one, where they're alike) and put it at 16 random places in the sheet, all within 2.4 Å of the defect's middle, and relaxed 1 way through, of which 1 had its minima relaxed in DFT. The minima and tops given here were then relaxed in r²SCAN+rVV10, with every atom free and the cell fixed, the tops by a climbing elastic band. The atom was also dropped into the widest channel, and straight over the potential's best landing, in r²SCAN+rVV10 itself. The path is the lowest over all those hops, which may be joined through copies by symmetry. Hops that looked far lower than the highest weren't climbed. No path was tried on which the atom stays behind in place of one of the sheet's, so a lower route may exist.", "lab_check": "The barriers are unchecked, as we found no measured one for a metal's passage through a known opening. Against related measurements, mostly on supported sheets or bulk crystals, r²SCAN+rVV10 missed two of our marks. Taking a top under the free atom's energy plus 0.3 eV as passable, it gave 4 of 5 reported outcomes (3 of them inferred with DFT's help), but not the only one that was blocked, Au at bilayer silica. For K on graphene it gave a binding 46% (0.46 eV) stronger, and a height just over 7% lower, than those on graphite, against marks of 25% and 7%. It met our marks on 6 bond lengths in graphene's holes (1.2% off on average; 4 are EXAFS fits of N-doped carbon powders) and on adatoms' sites and magnetism (5 of 6 right, but not Co's site).", "known_errors": "The search can miss a lower path or minimum. A second one, with other random starts and twice the effort, moved 5 of 58 random cases' barriers by over 0.1 eV: one down by 0.4 eV (53%), and four up by 8 to 14%. Another learned potential led DFT to a barrier over 0.1 eV lower in 2 of 27 (by 4 to 5%), and to such a deeper minimum in 1 of 28 (by 7% of its binding). Cells about twice as large moved 10 barriers by 0.05 eV on average (1.5% of their mean, but 45% of the smallest), and their binding energies by up to 7%, though the cases that depend most on the k-mesh weren't among them. In 4 cases VASP, on the same structures, differed by up to 0.02 eV in the barrier (at most 8%) and up to 0.13 eV in the binding energy (29% of that one).", "definitions": "A minimum counts if the guest has pulled none of the sheet's atoms from its place and lies within 3.2 Å of the defect's axis, or else only where no other was found. A landing is the lowest such one that an atom dropped from that side relaxed into, which can lie within the sheet, or at which the proposed paths stopped at over 2.1 Å from the middle on that side, if the way from there has the same top. A barrier is the path's top over that landing, so it leaves out the energy to get away again afterwards. The binding energy is the free atom's and the empty sheet's, less that of the deepest minimum that counts, which needn't lie on the path. A height is over the sheet's middle plane, as that lies about the atom. The solid metal is bcc Mo.", "doubts": ["Some of these results are doubtful; see the notes after them."], "empty_sheet": {"cell": "W26S51", "unstrained_lattice_constant_A": 3.17, "faces_are_alike": false, "widest_straight_channel_radius_to_the_nuclei_A": 1.7, "cell_moment_muB": {"r²SCAN+rVV10": 0.0, "HSE06+rVV10": 0.0, "rev-vdW-DF2": 0.0, "RPBE": 0.0}, "highest_filled_and_lowest_empty_level_from_the_upper_vacuum_eV": {"r²SCAN+rVV10": [-5.67, -4.69], "HSE06+rVV10": [-5.92, -4.55]}, "about": "This is the lowest form that was found from starts near the plain cut. One whose atoms have hopped to other sites could be lower.", "largest_move_as_the_opening_relaxed_A": 2.45, "rebuilt": "Its lowest form that was found, which is used here, has moved one S from a height of -1.6 to 0.8 Å."}, "free_atom_moment_muB": {"r²SCAN+rVV10": 6.0, "HSE06+rVV10": 6.0, "rev-vdW-DF2": 6.0, "RPBE": 6.0}, "outcome": "In r²SCAN+rVV10 the cell's moment is 0 μB at the upper landing and 2 at the top, so the barrier assumes that the spin changes freely on the way. In r²SCAN+rVV10 the opening holds the atom 6.5 eV more tightly than the perfect sheet does, so getting away costs more than passing.", "energies": {"barrier_from_above_eV": {"r²SCAN+rVV10": 0.15, "HSE06+rVV10": 0.21, "rev-vdW-DF2": 0.13, "RPBE": 0.06}, "barrier_from_below_eV": {"r²SCAN+rVV10": 0.85, "HSE06+rVV10": 0.82, "rev-vdW-DF2": 0.97, "RPBE": 0.97}, "binding_energy_eV": {"r²SCAN+rVV10": 7.32, "HSE06+rVV10": 7.42, "rev-vdW-DF2": 8.17, "RPBE": 7.1}, "top_over_the_free_atom_eV": {"r²SCAN+rVV10": -6.46, "HSE06+rVV10": -6.57, "rev-vdW-DF2": -7.18, "RPBE": -6.12}, "top_over_the_deepest_minimum_eV": {"r²SCAN+rVV10": 0.86, "HSE06+rVV10": 0.85, "rev-vdW-DF2": 0.99, "RPBE": 0.98}, "deepest_minimum_over_the_solid_metal_eV": {"r²SCAN+rVV10": -1.33}, "top_over_the_solid_metal_eV": {"r²SCAN+rVV10": -0.47}, "deepest_minimum_over_an_adatom_on_the_perfect_sheet_eV": {"r²SCAN+rVV10": -6.51, "HSE06+rVV10": -6.62, "rev-vdW-DF2": -7.19, "RPBE": -6.78}, "top_over_an_adatom_on_the_perfect_sheet_eV": {"r²SCAN+rVV10": -5.65, "HSE06+rVV10": -5.77, "rev-vdW-DF2": -6.2, "RPBE": -5.81}}, "agreement": {"barrier_from_above": "The 4 functionals span 0.15 eV (100% of r²SCAN+rVV10's value), and agree on the sign.", "binding_energy": "The 4 functionals span 1.07 eV (15% of r²SCAN+rVV10's value), and agree on the sign.", "top_over_the_free_atom": "The 4 functionals span 1.06 eV (16% of r²SCAN+rVV10's value), and agree on the sign."}, "landing_from_above": {"height_A": 0.28, "nearest_neighbours_A": {"S": [2.38, 2.38, 2.4, 2.46], "W": [2.62, 2.62, 3.27, 3.27]}, "guest_hirshfeld_moment_muB": 0.0, "guest_bader_charge_e": 0.92, "largest_move_of_a_sheet_atom_A": 0.47, "cell_moment_muB": {"r²SCAN+rVV10": 0.0, "HSE06+rVV10": 0.0, "rev-vdW-DF2": 0.0, "RPBE": 0.0}, "highest_filled_and_lowest_empty_level_from_the_upper_vacuum_eV": {"r²SCAN+rVV10": [-5.55, -4.92], "HSE06+rVV10": [-5.81, -4.77]}}, "landing_from_below": {"height_A": -0.11, "nearest_neighbours_A": {"S": [2.35, 2.35, 2.35], "W": [2.98, 2.98, 3.1, 3.1, 3.12, 3.12]}, "guest_hirshfeld_moment_muB": 0.0, "guest_bader_charge_e": 0.86, "largest_move_of_a_sheet_atom_A": 0.75, "cell_moment_muB": {"r²SCAN+rVV10": 0.0, "HSE06+rVV10": 0.0, "rev-vdW-DF2": 0.0, "RPBE": 0.0}, "highest_filled_and_lowest_empty_level_from_the_upper_vacuum_eV": {"r²SCAN+rVV10": [-5.84, -5.02], "HSE06+rVV10": [-6.1, -4.86]}}, "deepest_minimum": {"height_A": -0.09, "nearest_neighbours_A": {"S": [2.36, 2.36, 2.36], "W": [3.06, 3.06, 3.06, 3.06, 3.06, 3.06]}, "guest_hirshfeld_moment_muB": 0.0, "guest_bader_charge_e": 0.83, "largest_move_of_a_sheet_atom_A": 2.62, "cell_moment_muB": {"r²SCAN+rVV10": 0.0, "HSE06+rVV10": 0.0, "rev-vdW-DF2": 0.0, "RPBE": 0.0}, "highest_filled_and_lowest_empty_level_from_the_upper_vacuum_eV": {"r²SCAN+rVV10": [-5.84, -4.81], "HSE06+rVV10": [-6.09, -4.67]}}, "top_of_the_path": {"height_A": 0.21, "nearest_neighbours_A": {"S": [2.37, 2.38, 2.42, 2.45], "W": [2.67, 2.68, 3.23, 3.24]}, "guest_hirshfeld_moment_muB": 0.2, "guest_bader_charge_e": 0.96, "sheet_bonds_opened": ["S–W from 2.51 to 3.07 Å"], "largest_move_of_a_sheet_atom_A": 0.66, "cell_moment_muB": {"r²SCAN+rVV10": 2.0, "HSE06+rVV10": 0.0, "rev-vdW-DF2": 0.0, "RPBE": 0.0}, "about_the_moments": "On the finer k-mesh r²SCAN+rVV10 gives the cell 0.0 μB, so these moments, and the splitting of any levels, come partly from the coarser one.", "highest_filled_and_lowest_empty_level_from_the_upper_vacuum_eV": {"r²SCAN+rVV10": [-5.49, -5.29], "HSE06+rVV10": [-5.77, -5.14]}, "energy_of_bending_the_sheet_alone_eV": 1.35}, "path": {"about": "From above to below, in r²SCAN+rVV10, without the finer mesh. Energies count from the landing from above, and the images' include the smearing's entropy.", "steps": [{"minimum_eV": 0.0, "height_A": 0.28, "nearest_neighbours_A": {"S": [2.38, 2.38, 2.4, 2.46], "W": [2.62, 2.62, 3.27, 3.27]}}, {"hop": "climbed", "top_eV": 0.14, "images_height_A": [0.28, 0.21, 0.02, 0.02, -0.11], "images_eV": [0.0, 0.14, -0.13, -0.13, -0.68], "images_cell_moment_muB": [0.0, 2.0, 0.0, 0.0, 0.0]}, {"minimum_eV": -0.68, "height_A": -0.11, "nearest_neighbours_A": {"S": [2.35, 2.35, 2.35], "W": [2.98, 2.98, 3.1, 3.1, 3.12, 3.12]}}], "crosses_this_far_from_the_axis_A": 0.3}, "structures": {"about": "Cartesian positions in Å, from r²SCAN+rVV10, of the guest and of 24 of the sheet's atoms about its way.", "cell": [[14.265, 8.236, 0.0], [-14.265, 8.236, 0.0], [0.0, 0.0, 17.0]], "empty": ["W 3.17 0.02 -0.01", "W -4.71 2.72 -0.04", "S -2.96 1.71 1.44", "S -3.17 1.83 -1.69", "S 1.16 -0.67 0.84", "W -1.57 2.78 -0.19", "S 0.06 1.61 -1.25", "S -1.55 4.51 1.47", "S -1.60 4.61 -1.67", "W 1.62 2.80 -0.10", "S 3.09 1.85 1.53", "S 3.17 1.78 -1.62", "S 1.56 4.56 1.51", "S 1.63 4.58 -1.64", "W -1.62 -2.80 -0.10", "S -0.05 -3.60 1.53", "S 0.05 -3.64 -1.62", "W 1.57 -2.75 -0.01", "S -3.17 -3.63 1.51", "S -3.15 -3.70 -1.64", "S -4.68 -0.91 1.47", "S -4.79 -0.91 -1.67", "W -3.19 -0.04 -0.19", "S -1.36 -0.86 -1.25"], "landing_from_above": ["Mo -0.71 0.41 0.22", "W 3.17 0.04 0.03", "W -4.68 2.70 -0.05", "S -2.55 1.47 1.46", "S -3.16 1.83 -1.67", "S 1.24 -0.72 1.05", "W -1.49 2.87 -0.20", "S 0.04 1.73 -1.60", "S -1.54 4.55 1.47", "S -1.59 4.67 -1.74", "W 1.56 2.75 -0.10", "S 3.06 1.87 1.55", "S 3.14 1.77 -1.60", "S 1.53 4.54 1.49", "S 1.62 4.57 -1.64", "W -1.60 -2.72 -0.10", "S -0.09 -3.59 1.55", "S 0.04 -3.60 -1.60", "W 1.55 -2.77 0.03", "S -3.17 -3.60 1.49", "S -3.15 -3.68 -1.64", "S -4.71 -0.94 1.47", "S -4.84 -0.96 -1.74", "W -3.23 -0.14 -0.20", "S -1.48 -0.90 -1.60"], "landing_from_below": ["Mo -0.07 0.04 -0.10", "W 3.05 -0.01 0.03", "W -4.70 2.71 -0.03", "S -2.94 1.70 1.44", "S -3.14 1.82 -1.69", "S 1.38 -0.79 1.54", "W -1.49 2.66 -0.17", "S 0.07 1.73 -1.72", "S -1.53 4.45 1.45", "S -1.59 4.55 -1.66", "W 1.51 2.70 -0.10", "S 3.07 1.84 1.52", "S 3.13 1.77 -1.58", "S 1.53 4.50 1.48", "S 1.60 4.54 -1.64", "W -1.59 -2.66 -0.10", "S -0.05 -3.58 1.52", "S 0.03 -3.59 -1.58", "W 1.53 -2.63 0.03", "S -3.13 -3.58 1.48", "S -3.13 -3.66 -1.64", "S -4.62 -0.90 1.45", "S -4.73 -0.90 -1.66", "W -3.05 -0.04 -0.17", "S -1.47 -0.93 -1.73"], "deepest_minimum": ["Mo 0.00 0.00 -0.20", "W 3.06 -0.05 -0.11", "W -4.70 2.71 0.03", "S -2.94 1.70 1.50", "S -3.16 1.82 -1.62", "S 1.55 -0.89 -1.74", "W -1.49 2.68 -0.11", "S 0.00 1.79 -1.74", "S -1.53 4.46 1.52", "S -1.60 4.57 -1.59", "W 1.49 2.67 -0.11", "S 2.94 1.70 1.50", "S 3.16 1.82 -1.62", "S 1.53 4.46 1.52", "S 1.60 4.57 -1.59", "W -1.57 -2.63 -0.11", "S 0.00 -3.40 1.50", "S 0.00 -3.65 -1.62", "W 1.57 -2.63 -0.11", "S -3.10 -3.55 1.52", "S -3.16 -3.67 -1.59", "S -4.62 -0.91 1.52", "S -4.75 -0.90 -1.59", "W -3.06 -0.05 -0.11", "S -1.55 -0.89 -1.74"], "top_of_the_path": ["Mo -0.61 0.33 0.18", "W 3.13 0.02 0.04", "W -4.69 2.71 -0.06", "S -2.39 1.38 1.48", "S -3.15 1.83 -1.65", "S 1.27 -0.72 1.28", "W -1.46 2.84 -0.19", "S 0.04 1.72 -1.63", "S -1.53 4.53 1.47", "S -1.59 4.65 -1.73", "W 1.54 2.74 -0.11", "S 3.06 1.87 1.54", "S 3.13 1.75 -1.59", "S 1.53 4.54 1.48", "S 1.61 4.56 -1.65", "W -1.62 -2.72 -0.12", "S -0.09 -3.57 1.54", "S 0.06 -3.57 -1.59", "W 1.57 -2.71 0.06", "S -3.18 -3.60 1.48", "S -3.16 -3.69 -1.65", "S -4.69 -0.94 1.45", "S -4.83 -0.95 -1.74", "W -3.20 -0.14 -0.21", "S -1.50 -0.92 -1.64"]}, "notes_on_the_results": {"doubts": ["The top is a crossing of two electronic states, and not a smooth saddle. Other functionals would put that crossing elsewhere, so their single points there are probably too low."]}, "run_times": ["relaxation with r²SCAN+rVV10 in our DFT code (3 atoms): 5 s on 8 vCPUs (AMD EPYC).", "starting structures, relaxed by the learned potential PET-MAD-S 1.6 (77 atoms): 60 s on 4 vCPUs (AMD EPYC).", "r²SCAN+rVV10 relaxations in our DFT code, with searches for lower electronic states, 33 runs (77 to 78 atoms): 67 to 1,266 s each on 16 vCPUs (AMD EPYC, Intel Xeon).", "a search for resting places and paths, by the learned potential PET-MAD-S 1.6 (78 atoms): 540 s on 8 vCPUs (AMD EPYC).", "r²SCAN+rVV10 climbing elastic band in our DFT code, with a search for lower electronic states at its top, 5 runs (78 atoms): 328 to 2,629 s each on 16 vCPUs (AMD EPYC).", "single points in our DFT code, with searches for lower electronic states, by r²SCAN+rVV10, rev-vdW-DF2, RPBE, 6 runs (1 to 78 atoms): 29 to 1,484 s each on 16 vCPUs (AMD EPYC, Intel Xeon).", "HSE06+rVV10 single point in our DFT code, started from r²SCAN+rVV10's, with searches for lower electronic states, 6 runs (1 to 78 atoms): 16 to 72 s each on one H200.", "single points in our DFT code, with searches for lower electronic states, by r²SCAN+rVV10 (77 atoms): 149 s on 16 vCPUs (AMD EPYC).", "r²SCAN+rVV10 relaxation of the solid metal in our DFT code (1 atoms): 9 s on 8 vCPUs (AMD EPYC)."]}